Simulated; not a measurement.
{"material": "bilayer PdTeSe", "family": "van der Waals bilayers", "design": {"layer": "PdTeSe"}, "joint": "bilayer PdTeSe", "method": "Two layers in vacuum, at 0 K, with their atoms and lattice relaxed in r²SCAN+rVV10 (PAW, 500 eV, and 700 eV for the lattice). They are also pressed up to 1.2 Å closer and relaxed again, and the lower minimum is kept. Stiffnesses are those between the layers' centres of mass, with each plane of atoms free to move as a whole, and that for shear is the mean of two directions. The parted layers keep the joint's lattice. Where a crystal has two unlike gaps that alternate, only one is calculated. Band gaps are found on a k-mesh, where any spin–orbit shift is r²SCAN's, and any shift to HSE06 is interpolated from a mesh that may be coarser. Energies and forces have no spin–orbit coupling or dipole correction. No other stacking, magnetic order or charge-density wave is sought.", "check_against_measurements": {"summary": "Against the shear modes of few-layer graphene, hBN and 18 stacks of chalcogenides, measured by Raman scattering or pump and probe, the mean shear stiffness was 38% off in a change between two of them, and it met the check's bar only without Bi₂Te₃ (Zhao et al., 2014), which had been set aside beforehand. It was too low in every case, and by 26 to 62% in the tellurides, among them MnBi₂Te₄ (Bartram et al., 2022), the only magnet or ternary, and one crystal's softer direction was threefold off (Froehlicher et al., 2017). Against breathing modes the normal stiffness was too low in 17 of 20 crystals, and most of its error is from Bi₂Te₃ and MnBi₂Te₄, whose measurements others contradict. The gap was 0.15 Å wider on average than 26 bulk crystals' (Crystallography Open Database), or 0.08 Å without the four whose outermost atoms are pnictogens. The work of separation missed its bar, and at 0.19 J/m² off in a change did no better than predicting none.", "properties": {"shear stiffness": {"bar": "met", "least_change_taken_as_resolved": "40%"}, "normal stiffness": {"bar": "missed, with an error in a change of 76% on all 20 crystals, against a bar of 28%, and 104% for predicting no change", "least_change_taken_as_resolved": "80%"}, "gap between the layers": {"bar": "missed, with an error in a change of 0.33 Å, against a bar of 0.15, and 0.64 for predicting no change", "least_change_taken_as_resolved": "0.35 Å"}}, "failed": {"work of separation": "an error in a change of 0.19 J/m², against a bar of 0.10 and 0.19 for predicting no change"}}, "start": "The layers began as they lie in a library's structure of the crystal, which a learned potential had relaxed. The library doesn't list that structure as measured. Their gap began at 2.39 Å. Once relaxed, they were pressed 1.0 Å closer and relaxed again, which led to the same energy, within 0.002 J/m².", "spins": "The calculation has no spin polarisation.", "k_mesh": [16, 16], "values": {"normal_stiffness_GPa_per_nm": 143.5, "breathing_mode_per_cm": 44.7, "breathing_mode_share_of_rigid_motion": 0.99, "shear_stiffness_GPa_per_nm": 49.7, "shear_modes_per_cm": [26.3, 26.3], "gap_between_outermost_nuclei_angstrom": 2.385, "nearest_atoms": "Se–Te", "nearest_distance_angstrom": 3.26, "work_of_separation_J_per_m2": 0.598, "rigid_pull_angstrom_and_J_per_m2": [[-0.36, 0.1502], [-0.18, 0.0303], [0.0, 0.0], [0.18, 0.0204], [0.36, 0.0687], [0.54, 0.131], [0.72, 0.1953], [0.9, 0.2485], [1.08, 0.2881]], "one_layer_as_it_lies_in_the_joint": {"method": "HSE06 plus r²SCAN's spin–orbit shift", "band_gap_eV": 0.47}, "bilayer": {"method": "r²SCAN+rVV10 without spin–orbit coupling", "band_gap_eV": 0}}, "structure_before_relaxing": {"lattice_angstrom": [[3.9587, 0.0, 0.0], [-1.9793, 3.4283, 0.0], [0.0, 0.0, 22.68]], "symbols": ["Te", "Pd", "Se", "Te", "Pd", "Se"], "positions_angstrom": [[0.0, 0.0, 7.491], [0.0, 2.286, 8.888], [1.979, 1.143, 10.143], [0.0, 0.0, 12.537], [0.0, 2.286, 13.934], [1.979, 1.143, 15.189]], "layer": [0, 0, 0, 1, 1, 1]}, "structure": {"lattice_angstrom": [[3.8575, 0.0, 0.0], [-1.9287, 3.3407, 0.0], [0.0, 0.0, 22.68]], "symbols": ["Te", "Pd", "Se", "Te", "Pd", "Se"], "positions_angstrom": [[0.0, 0.0, 7.448], [0.0, 2.227, 8.91], [1.929, 1.114, 10.178], [0.0, 0.0, 12.563], [0.0, 2.227, 13.953], [1.929, 1.114, 15.232]], "layer": [0, 0, 0, 1, 1, 1]}, "run_times": ["r²SCAN+rVV10 relaxation of the lattice in the DFT code, 2 runs (6 atoms): 112 to 158 s each on 4 vCPUs (AMD EPYC).", "r²SCAN+rVV10 relaxation, 3 runs (3 to 6 atoms): 13 to 44 s each on 4 vCPUs (AMD EPYC).", "r²SCAN+rVV10 single points, 6 runs (6 atoms): 54 to 383 s each on 4 vCPUs (AMD EPYC).", "r²SCAN+rVV10 band edges, 3 runs (3 to 6 atoms): 3 to 11 s each on 16 vCPUs (AMD EPYC, Intel Xeon).", "r²SCAN spin–orbit band edges (3 atoms): 10 s on 16 vCPUs (AMD EPYC).", "HSE06 band edges (3 atoms): 10 s on 16 vCPUs (AMD EPYC)."]}